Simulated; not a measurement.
{"formula": "LaMg2MnN4", "space_group": "Pmn2_1", "property": "phonon spectrum", "method": {"name": "harmonic phonons by finite displacements in r²SCAN", "program": "The DFT code for the forces and phonopy 4.13 for the interpolation, with our own scripts for the force constants and sums", "known_error": "In our tests of r²SCAN on magnetic insulators, mostly with a U, the highest optical frequency at Γ, without any longitudinal shift, was typically 1% from the measured one and at worst 35% (17 crystals), and the entropy, which lacks the spins' part, up to 22% too low (4)."}, "notes": ["The force constants are from frozen waves at 8 distinct wavevectors, on a superlattice that is at least 10 Å across.", "The LO–TO splitting is from Born charges and ε∞ found by perturbation theory with PBEsol+U, on the crystal as relaxed in PBEsol+U, with a U of 3.9 eV on Mn, so the longitudinal modes and the highest frequency are less sure than the rest.", "The optical frequencies at Γ are without the shift of the longitudinal modes.", "The sums over the modes are given whether or not the crystal survives to each temperature, and leave out anharmonicity, thermal expansion and the spins' part.", "An instability between the calculated wavevectors could be missed, as could a weak one to a uniform strain.", "The Debye temperature is that of a Debye spectrum with the same mean frequency, and can lie far from the usual one, which rests on the sound waves.", "The dispersion's lines are in the reciprocal axes of the conventional cell, and run from Γ up to the wave that doubles the primitive cell. A point with * is interpolated, which is least sure for the lowest branches, and can make a real mode imaginary. At ζ = 0 the longitudinal modes have their shift for that direction.", "Wavevectors q are in the reciprocal axes of the conventional cell.", "The remaining notes are on the crystal's structure and ground state.", "r²SCAN can choose the wrong magnetic order, or give one to a crystal that really has none."], "caution": "Some of these results are doubtful; see the notes after them.", "values": {"has_imaginary_modes": null, "highest_frequency_cm-1": 788, "optical_frequencies_at_gamma_cm-1": [67, 91, 103, 152, 154, 154, 164, 201, 211, 233, 250, 254, 266, 285, 297, 302, 308, 324, 332, 333, 345, 355, 362, 384, 394, 420, 421, 426, 431, 479, 482, 490, 503, 507, 512, 526, 526, 603, 639, 655, 665, 696, 712, 780, 783], "highest_longitudinal_frequency_at_gamma_cm-1": 786, "frequencies_at_zone_boundary_cm-1": {"q = (0, 1/2, 0)": [10, 63, 67, 71, 80, 106, 160, 163, 174, 178, 191, 211, 228, 229, 247, 253, 284, 299, 300, 302, 311, 335, 341, 359, 362, 374, 376, 397, 401, 418, 424, 434, 478, 483, 484, 508, 512, 519, 526, 569, 631, 652, 666, 667, 712, 722, 774, 788], "q = (0, 1/2, 1/2)": [50, 50, 84, 84, 102, 102, 174, 174, 184, 184, 200, 200, 222, 222, 228, 228, 259, 259, 302, 302, 329, 329, 342, 342, 366, 366, 401, 401, 424, 424, 435, 435, 487, 487, 508, 508, 525, 525, 536, 536, 644, 644, 690, 690, 713, 713, 776, 776], "q = (0, 0, 1/2)": [50, 50, 68, 68, 96, 96, 165, 165, 175, 175, 198, 198, 222, 222, 245, 245, 269, 269, 292, 292, 339, 339, 347, 347, 391, 391, 392, 392, 431, 431, 435, 435, 484, 484, 508, 508, 512, 512, 527, 527, 628, 628, 690, 690, 728, 728, 777, 777], "q = (1/2, 1/2, 0)": [51, 51, 85, 85, 105, 105, 155, 155, 190, 190, 217, 217, 241, 241, 255, 255, 276, 276, 295, 295, 326, 326, 347, 347, 360, 360, 397, 397, 431, 431, 436, 436, 456, 456, 494, 494, 524, 524, 532, 532, 634, 634, 658, 658, 744, 744, 779, 779], "q = (1/2, 1/2, 1/2)": [69, 69, 93, 93, 102, 102, 165, 165, 194, 194, 211, 211, 216, 216, 235, 235, 285, 285, 298, 298, 319, 319, 345, 345, 361, 361, 402, 402, 429, 429, 457, 457, 463, 463, 504, 504, 518, 518, 524, 524, 647, 647, 692, 692, 725, 725, 774, 774], "q = (1/2, 0, 0)": [74, 74, 76, 76, 122, 122, 147, 147, 172, 172, 205, 205, 240, 240, 273, 273, 287, 287, 297, 297, 325, 325, 348, 348, 377, 377, 386, 386, 426, 426, 447, 447, 467, 467, 491, 491, 521, 521, 533, 533, 622, 622, 656, 656, 762, 762, 786, 786], "q = (1/2, 0, 1/2)": [74, 74, 89, 89, 111, 111, 158, 158, 168, 168, 191, 191, 246, 246, 259, 259, 280, 280, 290, 290, 317, 317, 344, 344, 382, 382, 409, 409, 425, 425, 457, 457, 464, 464, 503, 503, 514, 514, 534, 534, 619, 619, 678, 678, 749, 749, 775, 775]}, "dispersion_cm-1": {"(ζ, 0, 0)": {"ζ = 0": [0, 0, 0, 67, 91, 103, 152, 154, 163, 164, 201, 211, 233, 253, 254, 266, 285, 302, 304, 324, 332, 333, 345, 347, 355, 362, 384, 395, 420, 421, 426, 439, 482, 490, 491, 503, 507, 526, 526, 536, 603, 639, 655, 696, 712, 770, 780, 783], "ζ = 1/4*": [40, 41, 69, 89, 96, 106, 152, 154, 163, 183, 194, 197, 237, 252, 265, 276, 276, 294, 302, 315, 327, 328, 345, 352, 365, 368, 384, 394, 421, 423, 433, 442, 477, 485, 491, 491, 517, 524, 527, 536, 607, 644, 645, 674, 738, 773, 780, 786], "ζ = 1/2": [74, 74, 76, 76, 122, 122, 147, 147, 172, 172, 205, 205, 240, 240, 273, 273, 287, 287, 297, 297, 325, 325, 348, 348, 377, 377, 386, 386, 426, 426, 447, 447, 467, 467, 491, 491, 521, 521, 533, 533, 622, 622, 656, 656, 762, 762, 786, 786]}, "(0, ζ, 0)": {"ζ = 0": [0, 0, 0, 67, 91, 103, 152, 154, 154, 171, 201, 213, 233, 250, 254, 272, 285, 297, 302, 308, 324, 332, 335, 345, 355, 371, 385, 394, 421, 423, 426, 431, 479, 482, 503, 507, 512, 526, 526, 554, 603, 639, 665, 688, 712, 714, 780, 786], "ζ = 1/4*": [38, 39, 67, 68, 89, 105, 144, 156, 166, 167, 203, 212, 214, 234, 259, 266, 292, 300, 302, 310, 312, 333, 338, 354, 356, 365, 386, 395, 408, 420, 429, 434, 479, 479, 497, 507, 510, 520, 526, 563, 619, 642, 665, 681, 712, 718, 777, 788], "ζ = 1/2": [10, 63, 67, 71, 80, 106, 160, 163, 174, 178, 191, 211, 228, 229, 247, 253, 284, 299, 300, 302, 311, 335, 341, 359, 362, 374, 376, 397, 401, 418, 424, 434, 478, 483, 484, 508, 512, 519, 526, 569, 631, 652, 666, 667, 712, 722, 774, 788]}, "(0, 0, ζ)": {"ζ = 0": [0, 0, 0, 67, 91, 103, 152, 154, 164, 174, 202, 211, 233, 250, 254, 266, 285, 297, 302, 308, 331, 333, 345, 346, 362, 375, 384, 394, 420, 424, 426, 431, 479, 490, 503, 503, 507, 512, 526, 530, 609, 655, 665, 696, 712, 722, 781, 783], "ζ = 1/4*": [39, 48, 52, 85, 92, 99, 155, 159, 161, 164, 200, 203, 223, 241, 263, 268, 268, 274, 294, 298, 336, 337, 344, 361, 368, 385, 386, 401, 423, 428, 429, 435, 481, 494, 496, 504, 507, 517, 525, 529, 613, 648, 672, 706, 710, 727, 779, 780], "ζ = 1/2": [50, 50, 68, 68, 96, 96, 165, 165, 175, 175, 198, 198, 222, 222, 245, 245, 269, 269, 292, 292, 339, 339, 347, 347, 391, 391, 392, 392, 431, 431, 435, 435, 484, 484, 508, 508, 512, 512, 527, 527, 628, 628, 690, 690, 728, 728, 777, 777]}}, "density_of_states": {"bin_width_cm-1": 40, "percent_of_modes": [0, 6, 6, 2, 8, 6, 7, 7, 8, 6, 9, 4, 8, 6, 0, 3, 4, 3, 3, 4]}, "mean_frequency_cm-1": 374, "mean_frequency_by_element_cm-1": {"La": 117, "Mg": 315, "Mn": 333, "N": 479}, "debye_temperature_of_the_mean_frequency_K": 718, "widest_gap_cm-1": 34, "branch_groups": [{"branches": 6, "range_cm-1": [0, 122], "kinetic_energy_percent": {"La": 78}}, {"branches": 34, "range_cm-1": [144, 569], "kinetic_energy_percent": {"N": 49, "Mg": 34, "Mn": 13}}, {"branches": 8, "range_cm-1": [603, 788], "kinetic_energy_percent": {"N": 85, "Mn": 14}}], "zero_point_energy_meV_per_atom": 69.6, "vibrational_free_energy_meV_per_atom": {"50 K": 69, "100 K": 68, "200 K": 59, "298 K": 44, "600 K": -40, "1000 K": -205}, "vibrational_entropy_J_per_K_mol_atoms": {"50 K": 1.5, "100 K": 4.7, "200 K": 12.0, "298 K": 18.7, "600 K": 33.4, "1000 K": 45.5}, "isochoric_heat_capacity_J_per_K_mol_atoms": {"50 K": 2.7, "100 K": 7.0, "200 K": 14.5, "298 K": 18.7, "600 K": 23.0, "1000 K": 24.2}, "isochoric_specific_heat_at_298_K_J_per_g_K": 0.5, "mean_on_site_force_constant_N_per_m": {"La": 169, "Mg": 160, "Mn": 479, "N": 217}, "rms_displacement_along_one_axis_at_298_K_Å": null, "rms_displacement_along_one_axis_at_0_K_Å": null, "rms_displacement_by_axis_at_298_K_Å": null}, "structure": {"cell": {"a": 7.055, "b": 5.747, "c": 5.432}, "sites": [["La", "2a", 0, 0.1443, 0], ["Mg", "4b", 0.2438, 0.3415, 0.4888], ["Mn", "2a", 0, 0.8069, 0.482], ["N", "2a", 0, 0.1206, 0.5231], ["N", "2a", 0, 0.7577, 0.1583], ["N", "4b", 0.2037, 0.6779, 0.6128]], "relaxed_in": "r²SCAN", "starting_structure": "a calculated one from the Alexandria database"}, "ground_state": {"method": "r²SCAN", "program": "dft", "energy_above_hull_meV_per_atom": 82, "magnetic_order": "ferromagnetic", "kind_of_order_is_decided_in_this_method": false}, "notes_on_the_results": {"notes": ["The mode of 10 cm⁻¹ at q = (0, 1/2, 0) is within the calculation's noise of zero, and so might be imaginary.", "The zone's boundary is listed only where a wave doubles the cell. The softest mode there has 68% of its kinetic energy on La, 17% on N and 13% on Mg, and moves the atoms mostly along a.", "A mode at Γ or on the zone's boundary is too soft, beside the calculation's noise, to be sure of its frequency or that it's real, so the displacements are unsettled and may be far off, and the sums at 50 to 200 K are less sure than the rest.", "The forces are those of its calculated ferromagnetic order at 0 K.", "The remaining notes are on the crystal's structure and ground state.", "The magnetic order is undecided, since the lowest states are too close to rank with confidence.", "The gap depends on the order: in r²SCAN and on the same k-points, another state, with opposed spins and no net moment, has a gap that is 0.18 eV wider.", "Without a U, the gap in r²SCAN of a compound with moments on an open d shell can be several times too narrow."]}, "run_times": {"this_property": ["r²SCAN single point, 119 runs (spin-polarised): from 28 s (16 atoms, 256 k-points) to 3.2 min (32 atoms, 128 k-points) on 16 vCPUs, summing to 2.6 h.", "PBEsol+U single point, 6 runs (16 atoms, spin-polarised): from 7 s (24 k-points, light settings) to 43 s (200 k-points) on 4 vCPUs (AMD EPYC), summing to 2.1 min.", "PBEsol+U search for the lowest filling of the orbitals, 2 runs (16 atoms, 18 k-points, spin-polarised, light settings): 9 to 12 s each on 4 vCPUs (AMD EPYC).", "PBEsol+U relaxation (16 atoms, 96 k-points, spin-polarised, 5 steps): 20 s on 16 vCPUs (AMD EPYC).", "PBEsol+U single point with band energies, 2 runs (16 atoms, 200 k-points, spin-polarised): 20 s (bands at 40 k-points) and 31 s (bands at 127 k-points) on 16 vCPUs.", "PBEsol+U DFPT permittivity and Born charges with their ground state (16 atoms, 200 k-points, further k-points of its own for the field's response, spin-polarised): 76 s on 16 vCPUs (AMD EPYC).", "phonopy, phonon spectrum and thermal properties from given force constants (16 atoms): 3 s on 4 vCPUs (AMD EPYC).", "phonopy, phonon density of states from given force constants (16 atoms): 2 s on 4 vCPUs (AMD EPYC).", "phonopy, phonon dispersion from given force constants (16 atoms): 1 s on 4 vCPUs (AMD EPYC).", "Together these used 42 vCPU-hours."]}}